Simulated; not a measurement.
{"step": "CHNH* → HCN* + H*", "face": "TaSi₂(10-12)", "about": "Part of a network of reactions for the thermal atomic layer deposition of TaSi2 on itself. The slab was cut from the crystal at rev-vdW-DF2's lattice (a = 4.800, c = 6.586 Å), and is 7.6 Å thick, with its lowest 52% of atoms held and Si outermost. In rev-vdW-DF2 it had the lowest surface energy of 24 endings of 6 low-index faces that aren't polar, each in its smallest cell, at chemical potentials midway between those of the film's equilibria with its two neighbouring solids. In rev-vdW-DF2's tests of this slab with Cl, CO and an adatom, a finer k-mesh than the energies' moved an energy of adsorption by up to 0.009 eV (0.6%), a wider cell (where the site was the same) by 0.01 eV (0.7%), and more held layers by 0.06 eV (3.8%), where the percentages are of those energies' mean size.", "method": "Plane-wave PAW DFT in our DFT code. rev-vdW-DF2 made the structures and vibrations, from starts that learned potentials proposed, and r²SCAN+rVV10, optB88-vdW and RPBE are single points on those structures. optB88-vdW is close kin to rev-vdW-DF2, so their agreement shows little, and RPBE has no dispersion, so it binds large fragments too weakly. A star marks what is adsorbed. Each fragment is alone in its cell on a clean face, where a film that grows is crowded and rough. Energies are electronic, with no zero-point energy unless they say so. The slab is Ta27Si60, with its lowest 45 atoms held, in a cell of 1.53 nm² by 22.5 Å, with a dipole correction. Its k-mesh is 2×2 shifted for structures and 3×3 shifted for energies, which are extrapolated from a Gaussian smearing of 0.2 eV. Each energy had a search for lower electronic states. rev-vdW-DF2's also tested for a magnet, and the other methods have spin only where it found one. Wavenumbers are with the slab held still, so by the reduced mass the stretch of a bond to one of its atoms is too low, by up to about half where that atom is much the lighter. Reactants and products are each at their lowest found, and apart, from runs that aren't among those timed here. Atoms count as bonded within 1.22 times the sum of their covalent radii plus 0.1 Å, and hollows of different stacking aren't told apart.", "search": "The learned potential PET-MAD began 18 scans and 40 guesses with the bonds half made, and refined the lowest, which it also tried at 24 other places. Another learned potential climbed from 32 copies of the lowest tops. DFT tried 2 of the lowest paths, and a lower one may exist. Moves between sites and conformers are taken to be faster than the step. One calculator jumped between all these structures, which is the likely cause of any warning on its trajectory's energy.", "known_errors": ["Against 15 barriers of small molecules on Ru, Rh, Ir and NiAl, derived from measurements (three are those of functionals that match molecular beams, one of them RPBE), the mean absolute error was 0.41 eV (46% of the mean size) in rev-vdW-DF2, 0.50 (55%) in r²SCAN+rVV10, 0.35 (39%) in optB88-vdW and 0.16 (18%) in RPBE. On average rev-vdW-DF2 put the 7 from the gas 0.56 eV (77%) too low, the 5 splittings on the surface 0.29 eV (31%) too low and the 3 recombinations 0.28 eV (22%) too high. In rev-vdW-DF2, 29 differences between them of over 0.2 eV (0.87 on average) were 58% off, and 86% had the right sign. So rev-vdW-DF2 missed our pass mark (0.2 eV and 25%, with differences under 50% off and 85% right in sign). RPBE met it. Trends between faces are barely tested. No measured case had a halogen, a precursor or a large ligand, or was on Mo or a silicide.", "A random 162 steps were searched again on PET-MAD alone, about three times as hard and from another seed. In rev-vdW-DF2 its top was over 0.1 eV lower (about 14% of a typical barrier) in 24, and that much higher in 11. Only 10 of the lower ones were converged saddles that lead to the products, and those were at most 0.5 eV lower.", "As a test of the program alone, VASP made r²SCAN+rVV10 single points on the same structures for 1099 steps of smaller fragments without spin. Its barriers differed from our DFT code's by a mean 0.004 eV (0.6% of their mean size), and by at most 0.03."], "outcome": "The top is a saddle that was converged on DFT's forces, with a negative curvature along its mode. DFT relaxations from its two sides gave the structures before and after it. Those could stop at 0.05 eV/Å, so either may be a shelf and no true minimum.", "top_above_the_reactants_eV": {"rev-vdW-DF2": 1.08, "r²SCAN+rVV10": 1.16, "optB88-vdW": 1.06, "RPBE": 1.13, "range": "0.10 eV, 9% of their mean size (0.10 eV without RPBE)"}, "reaction_energy_eV": {"rev-vdW-DF2": -0.06, "r²SCAN+rVV10": -0.09, "optB88-vdW": -0.08, "RPBE": 0.02, "range": "0.11 eV, of values near zero (0.03 eV without RPBE)", "signs": "too near zero to tell"}, "rates": {"about": "By transition-state theory, at kT/h over the highest in free energy of the top and the two sides, with no tunnelling, diffusion or count of equivalent paths. Where two fragments meet, a constant is per site, and is to be multiplied by both coverages. The adsorbate's atoms vibrate harmonically on a rigid slab, with imaginary modes and those under 50 cm⁻¹ raised to that, which understates the entropy of what is loosely bound.", "°C": [200, 300, 400], "forward": {"rev-vdW-DF2_zero_point_change_to_the_top_eV": -0.2, "rev-vdW-DF2_prefactor_over_the_top_at_300_°C_per_s": "1.2e+13", "log10_rate_constant_per_s": {"rev-vdW-DF2": [3.6, 5.3, 6.5], "r²SCAN+rVV10": [2.8, 4.7, 6.0], "optB88-vdW": [3.8, 5.5, 6.7], "RPBE": [3.1, 4.9, 6.2], "range": [1.0, 0.8, 0.7], "range_without_RPBE": [1.0, 0.8, 0.7]}}, "backward": {"rev-vdW-DF2_zero_point_change_to_the_top_eV": -0.08, "rev-vdW-DF2_prefactor_over_the_top_at_300_°C_per_s": "1.3e+13", "log10_rate_constant_per_s": {"rev-vdW-DF2": [1.6, 3.7, 5.1], "r²SCAN+rVV10": [0.5, 2.8, 4.4], "optB88-vdW": [1.6, 3.7, 5.1], "RPBE": [2.0, 4.0, 5.4], "range": [1.5, 1.2, 1.0], "range_without_RPBE": [1.1, 0.9, 0.7]}}}, "in_rev-vdW-DF2": {"apart": {"CHNH*": "C to 1 Si and 1 Ta; N to 1 Si and 1 Ta", "HCN*": "C to 1 Si and 1 Ta; N to 2 Si and 1 Ta", "H*": "H to 1 Si and 1 Ta"}, "along_the_path": {"before": {"eV_against_the_top_on_the_structures_mesh": -0.79, "parting_N3–H4_Å": 1.03, "bonded": "C to 1 Si and 1 Ta; N to 2 Ta"}, "top": {"eV_against_the_top_on_the_structures_mesh": 0.0, "parting_N3–H4_Å": 1.48, "bonded": "C to 1 Si and 1 Ta; N to 2 Ta; H to 1 Si"}, "after": {"eV_against_the_top_on_the_structures_mesh": -0.74, "parting_N3–H4_Å": 3.08, "bonded": "C to 1 Si and 1 Ta; N to 2 Ta; H to 1 Si"}}, "at_the_top": {"bonds_to_the_slab_Å": {"C1–Si(s)": [1.94], "C1–Ta(s)": [2.3], "N3–Ta(s)": [2.06, 2.32], "H4–Si(s)": [1.72]}, "own_bonds_Å": {"C1–H2": 1.1, "C1–N3": 1.37}, "bader_charge_e": -1.65, "bader_charges_e": {"C1": -0.42, "H2": 0.06, "N3": -1.19, "H4": -0.09}, "work_function_eV": {"clean": 4.94, "with_it": 4.77}, "d_band_centre_of_the_bonded_atoms_when_clean_eV": 0.59, "largest_move_of_a_slab_atom_Å": 1.16, "wavenumbers_cm-1": "1313i 310 347 406 441 558 749 925 1009 1121 1191 2969", "structure_Å": "C1 0.00 0.00 0.35; H2 -0.52 0.07 1.32; N3 0.72 -1.14 0.10; H4 -0.08 -2.28 0.58; Ta(s) -0.82 -0.88 -1.61; Si(s) 0.22 1.66 -0.63; Ta(s) 2.17 -1.91 -1.15; Si(s) -1.24 -3.39 -0.04"}}, "notes_on_the_results": {"doubts": ["The top moves an atom of the slab by 1.16 Å, so it doesn't simply lie on the face as that was cut."]}, "run_times": ["a search for a fragment's poses with the learned potential PET-MAD (91 atoms): 152 s on 16 vCPUs (AMD EPYC).", "a search for a step's saddles with the learned potential PET-MAD (91 atoms): 1,033 s on 16 vCPUs (AMD EPYC).", "rev-vdW-DF2 search for a saddle and its ends in our DFT code, with the learned potential PET-MAD choosing the steps (91 atoms): 905 s on 16 vCPUs (AMD EPYC).", "rev-vdW-DF2 relaxation of a slab in our DFT code (87 atoms): 36 s on 16 vCPUs (AMD EPYC).", "rev-vdW-DF2 single point on a slab in our DFT code, with a search for lower electronic states, 3 runs (87 to 91 atoms): 24 to 547 s each on 16 vCPUs (AMD EPYC).", "r²SCAN+rVV10 single point on a slab in our DFT code, with a search for lower electronic states, 2 runs (87 to 91 atoms): 109 to 262 s each on 16 vCPUs (AMD EPYC).", "optB88-vdW single point on a slab in our DFT code, with a search for lower electronic states, 2 runs (87 to 91 atoms): 45 to 74 s each on 16 vCPUs (AMD EPYC).", "RPBE single point on a slab in our DFT code, with a search for lower electronic states, 2 runs (87 to 91 atoms): 39 to 61 s each on 16 vCPUs (AMD EPYC).", "searches for saddles and their ends with a learned potential, and not DFT (91 atoms): 35 s on one shared H100.", "rev-vdW-DF2 force constants of an adsorbate by finite differences in our DFT code (91 atoms): 1,281 s on 16 vCPUs (Intel Xeon)."]}